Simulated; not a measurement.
{"formula": "LiTbGe", "space_group": "P-62m", "property": "Seebeck coefficient against doping and temperature", "of": {"carriers": "holes"}, "method": {"name": "Boltzmann equation at a constant relaxation time, on r²SCAN's bands with spin–orbit coupling", "program": "VASP 6.6.1 and BoltzTraP2 26.3.1", "known_error": "In our tests on six undoped semimetals at 300 K, it had the wrong sign in four, and missed the measured coefficients by 9 to 177 μV/K. In later tests with our DFT code on ScAs and WSi₂, whose bands overlap by over 1 eV, it had the right signs, and missed their small coefficients by up to 7 μV/K. Our only test on a doped crystal whose bands overlap by over 0.1 eV in r²SCAN was Cu₃SbSe₄, which is really a semiconductor, and there it missed measured coefficients by up to 340 μV/K."}, "notes": ["The bands are VASP's, with its own PAW files, since our DFT code can't give spin–orbit coupling with the PAW files that we made to hold 4f in the core. So their gap without the coupling can differ from the ground state's.", "BoltzTraP2 interpolated the bands from 274 k-points that symmetry leaves distinct, and misses further points near the edges by about 2 meV.", "Each mass is that of one parabolic band with as many holes and the same conductivity or Seebeck coefficient. Those are of the holes alone, and count the undoped crystal's own among them.", "The values without an axis are for grains of all orientations side by side.", "While one sign of carrier conducts, the coefficient depends on how the relaxation time changes with energy, and not on its length. The second set of values has scattering in proportion to the density of states, which in doped crystals missed measurements by more, nearly always falling short, and sometimes had the wrong sign. Among undoped semimetals it had the measured sign in CoSi, NbP, NbAs, TaAs and ScAs, but on r²SCAN's bands not in Fe₂VAl.", "Doping only moves the Fermi level in the static crystal's bands, which is crude at 10²¹ per cm³. Phonon drag and polarons are left out, and whether the crystal can be so doped or so heated isn't calculated.", "The remaining notes are on the crystal's structure and ground state.", "Tb is calculated as trivalent, with its 4f electrons held in the core, so their moment and levels are left out. Its PAW file is pslibrary's, regenerated with an added f projector that was set by agreement with VASP."], "caution": "Some of these results are doubtful; see the notes after them.", "structure": {"cell": {"a": 7.089, "c": 4.245}, "sites": [["Li", "3f", 0.2328, 0, 0], ["Tb", "3g", 0.5782, 0, 0.5], ["Ge", "1b", 0, 0, 0.5], ["Ge", "2c", "1/3", "2/3", 0]], "relaxed_in": "r²SCAN", "starting_structure": "a calculated one from the Materials Project"}, "values": {"net_doping_per_cm3": [1e+18, 1e+19, 1e+20, 1e+21], "seebeck_coefficient_microvolt_per_K": {"300 K": [-44, -38, 47, 37], "600 K": [-37, -33, 17, 75], "900 K": [-28, -25, 4, 100]}, "seebeck_coefficient_with_scattering_by_density_of_states_microvolt_per_K": {"300 K": [-75, -78, -51, -2], "600 K": [-63, -65, -66, -3], "900 K": [-54, -54, -59, -19]}, "seebeck_coefficient_by_axis_microvolt_per_K": {"a": {"300 K": [2, 11, 73, 28], "600 K": [22, 27, 72, 57], "900 K": [35, 38, 63, 80]}, "c": {"300 K": [-64, -59, 31, 45], "600 K": [-60, -56, -10, 87], "900 K": [-51, -49, -21, 111]}}, "conductivity_over_relaxation_time_1e18_per_ohm_m_s": {"300 K": [9.8, 9.4, 9.4, 41], "600 K": [15, 15, 14, 40], "900 K": [21, 21, 20, 38]}, "conductivity_over_relaxation_time_by_axis_1e18_per_ohm_m_s": {"a": {"300 K": [4.3, 4.3, 5.5, 27], "600 K": [6.4, 6.4, 7.3, 24], "900 K": [8.5, 8.5, 9.1, 21]}, "c": {"300 K": [21, 20, 17, 69], "600 K": [33, 32, 29, 72], "900 K": [46, 45, 42, 72]}}, "undoped_seebeck_coefficient_microvolt_per_K": {"300 K": -45, "600 K": -38, "900 K": -28}, "undoped_seebeck_coefficient_with_scattering_by_density_of_states_microvolt_per_K": {"300 K": -75, "600 K": -63, "900 K": -54}, "undoped_seebeck_coefficient_by_axis_microvolt_per_K": {"a": {"300 K": 1, "600 K": 21, "900 K": 34}, "c": {"300 K": -64, "600 K": -60, "900 K": -52}}, "undoped_conductivity_over_relaxation_time_1e18_per_ohm_m_s": {"300 K": 9.8, "600 K": 15, "900 K": 21}, "undoped_conductivity_over_relaxation_time_by_axis_1e18_per_ohm_m_s": {"a": {"300 K": 4.3, "600 K": 6.4, "900 K": 8.5}, "c": {"300 K": 21, "600 K": 33, "900 K": 46}}, "undoped_carriers_of_each_sign_per_cm3": {"300 K": 3.2e+19, "600 K": 6.9e+19, "900 K": 1.3e+20}, "fermi_level_below_the_valence_band_top_eV": {"300 K": [0.04, 0.05, 0.1, 0.29], "600 K": [0.03, 0.03, 0.07, 0.27], "900 K": [0.01, 0.02, 0.05, 0.24]}, "conductivity_mass_in_electron_masses": {"300 K": [0.48, 0.48, 0.47, 0.68], "600 K": [0.51, 0.51, 0.52, 0.71], "900 K": [0.6, 0.6, 0.61, 0.78]}, "seebeck_mass_in_electron_masses": {"300 K": [1.2, 1.3, 1.4, 1.2], "600 K": [1.2, 1.2, 1.2, 1.4], "900 K": [1.3, 1.3, 1.3, 1.5]}, "highest_power_factor_over_relaxation_time_1e10_W_per_m_K2_s": {"300 K": 8.8, "600 K": 23, "900 K": 38}, "doping_at_that_power_factor_per_cm3": {"300 K": 3e+20, "600 K": 1e+21, "900 K": 1e+21}, "seebeck_coefficient_at_that_power_factor_microvolt_per_K": {"300 K": 72, "600 K": 75, "900 K": 100}, "overlap_of_these_bands_eV": 0.12}, "ground_state": {"method": "r²SCAN", "program": "our DFT code", "energy_above_hull_meV_per_atom": 0, "magnetic_order_without_4f_moments": "none"}, "notes_on_the_results": {"notes": ["The undoped crystal's own electrons and holes change the coefficient by 10 μV/K or more up to 10²⁰ per cm³ at 300 K, up to 10²⁰ at 600 K and up to 10²¹ at 900 K, and the second set's often at heavier doping and lower temperature too. Those values, of which some even have their sign reversed, hang on the overlap, and on giving electrons and holes the same relaxation time. r²SCAN can close a real gap. In our DFT code and without spin–orbit coupling, HSE06 gives these bands no gap.", "The bands have an overlap of 0.12 eV, against an overlap of 0.11 eV without spin–orbit coupling. A narrow gap or an overlap can change much with the method, and these results with it. The 4f electrons of Tb are held in the core. That leaves out their moments, which would scatter the carriers, and their levels, which may lie in the gap and trap them.", "Within 0.3 eV of their top, the valence bands have maxima at Γ (one valley) and at Γ (one valley, 0.05 eV lower).", "If the real crystal has a gap, even HSE06 may leave it too narrow or closed, since the structure was relaxed without one, which can move the bonds that set it.", "The undoped values hang on the overlap, and the coefficient above all on the assumption that electrons and holes have the same relaxation time.", "The highest power factor is sought among the dopings of 10¹⁷ to 10²¹ per cm³ that give the coefficient the carriers' own sign, and leave the Fermi level within 0.5 eV of the overlap. At 600 and 900 K it is still rising at one of those limits. At 300 and 600 K its coefficient is under 100 μV/K in size, so the carriers' own conduction of heat would leave a poor thermoelectric.", "The remaining notes are on the crystal's structure and ground state.", "The ground state's bands, in r²SCAN, touch or overlap only slightly, and that functional can close a real gap."]}, "run_times": {"this_property": ["VASP, r²SCAN single point, 3 runs (9 atoms): from 74 s (45 k-points, light settings) to 5.2 min (360 k-points) on 4 vCPUs (AMD EPYC), summing to 8.4 min.", "VASP, r²SCAN single point with band energies (9 atoms, 324 k-points, bands at 315 k-points): 5.0 min on 16 vCPUs (AMD EPYC).", "VASP, r²SCAN+SOC single point with band energies, 4 runs (9 atoms, 360 k-points): from 15 min (bands at 30 k-points) to 39 min (bands at 154 k-points) on 16 vCPUs (AMD EPYC), summing to 94 min.", "BoltzTraP2, band interpolation and Boltzmann transport (9 atoms, 18 bands, 274 irreducible k-points): 20 s on 4 vCPUs (Intel Xeon).", "BoltzTraP2, band interpolation and search for valleys (9 atoms, 18 bands, 274 irreducible k-points): 14 s on 4 vCPUs (Intel Xeon).", "Together these used 27 vCPU-hours."]}}